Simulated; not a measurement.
{"formula": "Ag4Te3Se2", "space_group": "C2/m", "property": "Bader charges", "method": {"name": "r²SCAN+rVV10, with Bader's analysis of the density", "program": "our DFT code", "known_error": "In our tests on over 100 crystals, our DFT code's and VASP's mean charges of an element differed by 0.01 e in the median, and by about 0.3 e at most, in perchlorates, where our DFT code's match a calculation with all the electrons."}, "notes": ["Sites are numbered by element in the order of the structure's list, and are given only where an element's atoms differ by 0.05 e or more.", "A Bader charge is not an oxidation state: in a salt it's usually smaller, and in an alloy it also counts how the atoms share the space.", "Our own script averages the atoms' charges, and gives any maximum of the density on a bond between two like atoms of a non-metal or metalloid to those atoms.", "Electrons between the atoms, as in an electride, count as an atom's unless the density has a maximum there.", "The values leave out spin–orbit coupling."], "caution": "The crystal's structure or ground state is in some doubt; see the notes after the results.", "structure": {"cell": {"a": 10.527, "b": 4.4, "c": 11.207, "beta": 112.79}, "sites": [["Ag", "4i", 0.0954, 0, 0.4328], ["Ag", "4i", 0.6311, 0, 0.9273], ["Te", "2a", 0, 0, 0], ["Te", "4i", 0.1457, 0, 0.7738], ["Se", "4i", 0.3073, 0, 0.6498]], "relaxed_in": "r²SCAN+rVV10", "starting_structure": "a calculated one from the Alexandria database"}, "values": {"mean_charges_e": {"Ag": 0.24, "Te": -0.02, "Se": -0.44}, "charges_of_unlike_sites_e": {"Ag1": 0.27, "Ag2": 0.2, "Te1": -0.37, "Te2": 0.15}, "mean_basin_volumes_Å3": {"Ag": 21.6, "Te": 32.0, "Se": 28.5}}, "ground_state": {"method": "r²SCAN+rVV10", "program": "our DFT code", "energy_above_hull_meV_per_atom": 137, "magnetic_order": "none"}, "notes_on_the_results": {"notes": ["The remaining notes are on the crystal's structure and ground state.", "The crystal's relaxation moved far from the starting structure."]}, "run_times": {"this_property": ["Our DFT code, r²SCAN+rVV10 single point with Bader charges (9 atoms, 384 k-points): 29 s on 16 vCPUs (AMD EPYC)."]}}